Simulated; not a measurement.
{"material": "amorphous As₃₈Ge₂₂Te₄₀", "nominal_atomic_percent": {"As": 38.0, "Ge": 22.0, "Te": 40.0}, "how_its_cells_were_made": "A learned potential (a NEP) cooled 6 melts of about 100 atoms (starting temperature 1200 K) at 0.7 K/ps, under 0.3 GPa, and another, PET-MAD, annealed them. VASP, in r²SCAN+rVV10 without spin, then relaxed each glass's atoms and volume at 0 K. The melts were cooled under a load, which was chosen to bring six trial glasses near their measured densities. So fast a quench leaves more disorder than a real glass has, and the composition may really crystallise or unmix.", "cell": "Number 4 of 6. One cell's values scatter about the glass's.", "atoms_in_the_cell": {"As": 38, "Ge": 22, "Te": 40}, "structure": {"method": "A learned potential's quench, last relaxed in r²SCAN+rVV10 by our DFT code.", "cubic_cell_side_angstrom": 14.634, "positions_angstrom": {"As": [[10.5, 7.67, 0.03], [12.47, 13.33, 0.05], [12.96, 1.37, 9.94], [8.17, 3.49, 4.9], [0.84, 9.92, 3.95], [0.04, 12.8, 1.14], [11.94, 5.86, 1.01], [3.72, 9.06, 6.42], [4.75, 1.0, 4.04], [8.99, 14.41, 5.86], [13.2, 3.71, 12.68], [10.81, 10.97, 5.31], [6.72, 12.43, 11.73], [2.22, 10.86, 5.8], [6.89, 6.78, 1.79], [4.3, 1.57, 14.39], [10.32, 7.46, 3.9], [2.44, 10.71, 2.2], [0.62, 12.9, 10.95], [12.39, 5.07, 9.2], [11.15, 13.4, 5.12], [3.29, 0.02, 12.66], [3.77, 7.47, 4.52], [8.62, 6.93, 13.3], [11.81, 4.39, 5.02], [14.01, 3.61, 10.33], [7.66, 5.18, 0.1], [1.34, 7.57, 4.6], [11.4, 13.38, 11.05], [6.8, 5.55, 4.92], [10.55, 11.24, 7.74], [13.41, 6.17, 12.77], [0.55, 6.26, 2.61], [7.0, 9.1, 5.34], [9.88, 7.13, 7.75], [12.06, 6.89, 10.82], [10.54, 5.19, 3.0], [6.75, 9.44, 7.76]], "Ge": [[8.53, 7.18, 5.61], [1.25, 0.02, 14.51], [7.23, 1.98, 11.59], [5.45, 5.25, 13.63], [4.6, 7.5, 13.15], [14.38, 2.79, 7.21], [13.85, 1.43, 2.85], [2.17, 7.57, 13.5], [2.41, 6.87, 1.16], [8.49, 10.86, 4.56], [3.4, 10.51, 11.53], [7.12, 3.09, 7.08], [3.48, 2.64, 7.31], [9.02, 8.03, 1.95], [10.02, 5.75, 11.65], [10.24, 11.58, 12.22], [9.13, 9.4, 8.42], [14.07, 6.36, 7.92], [3.69, 8.61, 2.32], [2.33, 8.2, 8.44], [8.74, 12.89, 7.8], [0.68, 0.45, 9.78]], "Te": [[4.75, 11.8, 13.4], [3.71, 4.61, 0.87], [14.59, 13.69, 3.57], [1.19, 5.92, 11.76], [5.75, 8.9, 0.5], [5.5, 14.62, 10.82], [9.3, 14.4, 9.84], [6.87, 1.39, 14.17], [9.06, 9.5, 11.06], [3.93, 11.91, 4.0], [3.96, 14.45, 1.74], [1.87, 5.55, 7.74], [8.66, 10.58, 1.98], [2.19, 2.03, 11.26], [10.72, 13.5, 2.52], [13.12, 12.09, 9.55], [0.74, 2.35, 1.01], [1.28, 9.92, 12.98], [6.88, 2.2, 3.03], [8.49, 13.06, 13.56], [2.65, 11.7, 9.36], [7.29, 13.15, 4.4], [5.65, 5.28, 7.3], [5.01, 8.54, 10.85], [8.24, 5.87, 9.57], [5.46, 4.06, 11.34], [13.41, 7.94, 1.71], [11.25, 1.55, 2.4], [5.72, 0.98, 7.25], [12.86, 6.73, 5.64], [6.27, 11.95, 8.07], [13.79, 0.09, 12.8], [12.11, 1.41, 7.48], [14.3, 3.45, 4.54], [10.61, 3.35, 12.5], [12.17, 10.85, 13.87], [9.32, 3.48, 8.53], [14.32, 8.92, 8.2], [1.46, 0.62, 7.21], [3.16, 3.01, 4.61]]}}, "density": {"method": "The volume that VASP's r²SCAN+rVV10 gave after the learned potential's quench.", "known_error": "It was about 4% under the measured density in 32 chalcogenide glasses and films.", "g_per_cm3": 5.06}, "thermal_conductivity": {"method": "Calculated by the harmonic theory of Allen and Feldman, in r²SCAN+rVV10 without spin, by our plane-wave PAW DFT code. That relaxed the cell's atoms again at its volume, to 0.003 eV/Å, and found its force constants by perturbation theory, at 300 eV and Γ. They were interpolated to 4×4×4 wavevectors, with the long-ranged forces of the Born charges. A mode's diffusivity sums its couplings to the others by the heat flux, and we gave that sum's delta function a Gaussian's standard deviation of 0.38 meV, which is four spacings of the lower half of the modes. The modes have Bose–Einstein statistics, and the structure is frozen at every temperature. Anharmonicity, the long free paths of sound waves, any electrons' heat and a film's interfaces are left out.", "known_error": "It usually reads low, and it failed its check on changes. For about 35 chalcogenide glasses and films at room temperature, it gave a median of about 0.75 of the measured value, and 0.6 to 1.15 for eight in ten. Most bulk selenides read about 0.7, as did Ge₂Sb₂Te₅, the best-measured film, while one laboratory's films and two Te-rich glasses mostly read high. It followed the changes among bulk Ge–Ga–Se glasses, but among like tellurides it did worse than assuming none. Other temperatures are unchecked, and many such glasses soften or crystallise below 600 K.", "at_300_k_w_per_m_k": 0.128, "along_x_y_and_z_at_300_k_w_per_m_k": [0.126, 0.117, 0.141], "by_temperature_w_per_m_k": {"100 K": 0.118, "150 K": 0.123, "200 K": 0.126, "250 K": 0.127, "300 K": 0.128, "400 K": 0.128, "500 K": 0.129, "600 K": 0.129}}, "dielectric_response": {"method": "Perturbation theory in r²SCAN+rVV10 by our DFT code, on one shifted k-point, with the ions' part from the harmonic modes at Γ. One soft mode can dominate that part in a cell.", "known_error": "These weren't checked against measurements, and defect levels in a quenched cell's gap can inflate them. In 99 chalcogenide cells the electronic constant was a median 6% above that of a method in VASP, and the static one 9%. In this cell, the program warned that the k-points may be too few for this response.", "electronic_dielectric_constant": 13.9, "static_dielectric_constant": 21.0, "mean_born_charges_e": {"As": 0.19, "Ge": 1.71, "Te": -1.12}}, "run_times": ["r²SCAN+rVV10 relaxation, perturbation theory with a field and Allen–Feldman sums in our DFT code (100 atoms): 1,137 s on 16 vCPUs (AMD EPYC)."]}